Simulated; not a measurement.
{"formula": "Na2S", "space_group": "Pnma", "property": "Seebeck coefficient against doping and temperature", "of": {"carriers": "holes"}, "method": {"name": "Boltzmann equation at a constant relaxation time, on r²SCAN's bands with spin–orbit coupling", "program": "The DFT code and BoltzTraP2 26.3.1", "known_error": "In our only tests with gaps over 1 eV in r²SCAN, on three oxides and TiCoSb, whose gaps reach 2.2 eV, it fell short of all 14 measured coefficients, typically by a third. Our checks add no k-points between the lines that a note describes, so a value can occasionally be off by several times what they show, above all where many bands cross near an edge, as in a supercell."}, "notes": ["Each mass is that of one parabolic band with as many holes and the same conductivity or Seebeck coefficient.", "The values without an axis are for grains of all orientations side by side.", "While one sign of carrier conducts, the coefficient depends on how the relaxation time changes with energy, and not on its length. The second set of values has scattering in proportion to the density of states, which in doped crystals missed measurements by more, nearly always falling short, and sometimes had the wrong sign.", "Doping only moves the Fermi level in the static crystal's bands, which is crude at 10²¹ per cm³. Phonon drag and polarons are left out, and whether the crystal can be so doped or so heated isn't calculated.", "The remaining notes are on the crystal's structure and ground state.", "A real form can lie above another if it is made at high pressure or temperature. DFT can also misrank two forms, as r²SCAN puts rutile above anatase, and hcp Co above bcc.", "The gap in r²SCAN is typically 20 to 30% too narrow, by our tests."], "caution": "Some of these results are doubtful; see the notes after them.", "values": {"net_doping_per_cm3": [1e+18, 1e+19, 1e+20, 1e+21], "seebeck_coefficient_microvolt_per_K": {"300 K": [630, 434, 251, 135], "600 K": [782, 584, 389, 212], "900 K": [847, 649, 451, 260]}, "seebeck_coefficient_with_scattering_by_density_of_states_microvolt_per_K": {"300 K": [534, 337, 150, 42], "600 K": [663, 465, 271, 110], "900 K": [746, 548, 351, 172]}, "seebeck_coefficient_by_axis_microvolt_per_K": {"a": {"300 K": [593, 396, 208, 87], "600 K": [730, 532, 338, 171], "900 K": [810, 612, 415, 231]}, "b": {"300 K": [786, 588, 393, 186], "600 K": [842, 644, 444, 242], "900 K": [872, 673, 475, 275]}, "c": {"300 K": [630, 433, 247, 125], "600 K": [784, 586, 391, null], "900 K": [null, null, null, null]}}, "conductivity_over_relaxation_time_1e18_per_ohm_m_s": {"300 K": [0.016, 0.16, 1.5, 12], "600 K": [0.012, 0.12, 1.1, 10], "900 K": [0.0094, 0.094, 0.94, 8.9]}, "conductivity_over_relaxation_time_by_axis_1e18_per_ohm_m_s": {"a": {"300 K": [0.032, 0.32, 2.8, 15], "600 K": [0.015, 0.15, 1.5, 11], "900 K": [0.01, 0.1, 1.0, 8.8]}, "b": {"300 K": [0.0077, 0.078, 0.87, 15], "600 K": [0.013, 0.13, 1.4, 15], "900 K": [0.013, 0.13, 1.3, 13]}, "c": {"300 K": [0.0083, 0.083, 0.79, 5.8], "600 K": [0.0059, 0.059, 0.58, null], "900 K": [null, null, null, null]}}, "fermi_level_below_the_valence_band_top_eV": {"300 K": [-0.12, -0.06, 0.0, 0.09], "600 K": [-0.32, -0.2, -0.08, 0.05], "900 K": [-0.56, -0.38, -0.2, -0.01]}, "conductivity_mass_in_electron_masses": {"300 K": [1.8, 1.8, 1.9, 2.4], "600 K": [2.4, 2.4, 2.5, 2.7], "900 K": [3.0, 3.0, 3.0, 3.2]}, "seebeck_mass_in_electron_masses": {"300 K": [2.9, 2.9, 3.2, 5.3], "600 K": [4.7, 4.7, 4.8, 5.3], "900 K": [5.2, 5.2, 5.2, 5.3]}, "highest_power_factor_over_relaxation_time_1e10_W_per_m_K2_s": {"300 K": 22, "600 K": 47, "900 K": 60}, "doping_at_that_power_factor_per_cm3": {"300 K": 1e+21, "600 K": 1e+21, "900 K": 1e+21}, "seebeck_coefficient_at_that_power_factor_microvolt_per_K": {"300 K": 135, "600 K": 212, "900 K": 260}, "gap_of_these_bands_eV": 2.89}, "structure": {"cell": {"a": 7.097, "b": 4.29, "c": 8.327}, "sites": [["Na", "4c", 0.0233, 0.25, 0.1688], ["Na", "4c", 0.1454, 0.25, 0.5723], ["S", "4c", 0.2536, 0.25, 0.8868]], "relaxed_in": "r²SCAN", "starting_structure": "a calculated one from the Materials Project"}, "ground_state": {"method": "r²SCAN", "program": "dft", "energy_above_hull_meV_per_atom": 35, "magnetic_order": "none"}, "notes_on_the_results": {"notes": ["The bands have a gap of 2.89 eV, against a gap of 2.90 eV without spin–orbit coupling.", "Within 0.3 eV of their top, the valence bands have maxima at Γ (one valley), at the zone-boundary point k = (0, 0, 0.5) (one valley, 0.09 eV lower), at Γ (one valley, 0.11 eV lower), at the zone-boundary point k = (0.5, 0, 0) (one valley, 0.14 eV lower) and further off at other points. Here k is in the reciprocal axes of the conventional cell. Valleys with a barrier of under 15 meV between them count as one. Where two bands cross, the interpolation can make the crossing look like a valley.", "The sums count the calculated bands' states within 1.2 eV of the band edges, with BoltzTraP2's limit on the Fermi function's argument (fd._FD_XMAX) set to 60. For the second set, our script finds the mean squared velocity at each energy in bins of 0.005 meV, on up to eight randomly shifted k-meshes.", "BoltzTraP2 interpolated the bands from 391 k-points that symmetry leaves distinct, and misses further points near the edges by about 1 meV. The crystal's lattice planes lie up to 8.3 Å apart, so each k-point near a band edge was put on a line of 12 across the zone, at right angles to those planes. As a check, the sums were repeated with lines of half as many, and with a Fourier series that is smoother from one line to the next, each time with other random shifts. That changes the given tables of Seebeck coefficients and conductivities by 5% or less, with a coefficient's size taken as at least 86 μV/K and at most 500. Any that it changes by over 5%, or doesn't give, is null, as is an axis's coefficient wherever its conductivity is. So is any mass or power factor that rests on one, or itself changes by over 10%, or whose best doping isn't settled.", "The highest power factor is sought among the dopings of 10¹⁷ to 10²¹ per cm³ that give the coefficient the carriers' own sign, and leave the Fermi level within 0.5 eV of the gap. At 300, 600 and 900 K it is still rising at one of those limits.", "The remaining notes are on the crystal's structure and ground state.", "The crystal lies 35 meV per atom above another structure of this formula, a measured one (COD 4344366) in space group Fm-3m."]}, "run_times": {"this_property": ["r²SCAN+SOC single point with band energies, 3 runs (12 atoms, 54 k-points): from 11 s (bands at 82 k-points) to 20 s (bands at 34 k-points) on 16 vCPUs, summing to 50 s.", "r²SCAN+SOC single point with band energies, 2 runs (12 atoms, 54 k-points): 24 s (bands at 132 k-points) and 25 s (bands at 133 k-points) on 16 vCPUs (Intel Xeon).", "BoltzTraP2, band interpolation and Boltzmann transport, 3 runs (12 atoms, 10 bands): from 14 s (261 irreducible k-points) to 17 s (391 irreducible k-points) on 4 vCPUs (AMD EPYC), summing to 47 s.", "BoltzTraP2, band interpolation and search for valleys (12 atoms, 10 bands, 132 irreducible k-points): 2 s on 4 vCPUs (AMD EPYC).", "Together these used 30 vCPU-minutes."]}}